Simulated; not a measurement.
{"step": "Ni(tmeda)Cl2* → Ni(CH3N(CH2)CH2CH2N(CH3)CH3)Cl2* + H*", "covered_by": "Cl*, 8 in the cell, or 5.2 a nm²", "abbreviations": {"tmeda": "tetramethylethylenediamine, C6H16N2"}, "face": "NiSi(111)", "about": "Part of a network of reactions for the thermal atomic layer deposition of NiSi on itself. The slab was cut from the crystal at rev-vdW-DF2's lattice (a = 5.156, b = 3.364, c = 5.600 Å), and is 8.2 Å thick, with its lowest 57% of atoms held and Ni and Si outermost. In rev-vdW-DF2 it had the lowest surface energy, by only 1 to 3%, of 39 endings of 9 low-index faces that aren't polar, each in its smallest cell, at chemical potentials midway between those of the film's equilibria with its two neighbouring solids. In rev-vdW-DF2's tests of this slab with Cl, CO and an adatom, a finer k-mesh than the energies' moved an energy of adsorption by up to 0.01 eV (0.8%), a wider cell (where the site was the same) by 0.009 eV (0.7%), and more held layers by 0.03 eV (2.3%), where the percentages are of those energies' mean size.", "method": "Plane-wave PAW DFT in our DFT code. rev-vdW-DF2 made the structures and vibrations, from starts that learned potentials proposed, and r²SCAN+rVV10, optB88-vdW and RPBE are single points on those structures. optB88-vdW is close kin to rev-vdW-DF2, so their agreement shows little. RPBE has no dispersion, so it binds large fragments too weakly, to the slab and to each other. A star marks what is adsorbed. Energies are electronic, with no zero-point energy unless they say so. PET-MAD ran with D3 dispersion. The slab is Ni56Si64, with its lowest 68 atoms held, in a cell of 1.54 nm² by 27.5 Å, with a dipole correction. Its k-mesh is 2×2 shifted for structures and 3×3 shifted for energies, which are extrapolated from a Gaussian smearing of 0.2 eV. Each energy had a search for lower electronic states. rev-vdW-DF2's also tested for a magnet, and the other methods have spin only where it found one. In a bond or a structure the slab's atoms are marked (s) and the layer's (l), and z is from the slab's highest atom under the layer alone. Atoms count as bonded within 1.22 times the sum of their covalent radii plus 0.1 Å, and hollows of different stacking aren't told apart. Wavenumbers are with the slab held still, so by the reduced mass the stretch of a bond to one of its atoms is too low, by up to about half where that atom is much the lighter. The layer is held still too, so the stretch of a heavy atom's bond to one of its light atoms can be several times too low. The layer's copies are spectators, and whatever the equation names is added to them. Every structure has that same count, which stay whole on the slab but are arranged anew, and its energy is taken against the layer alone, as its own search arranged it, which needn't be the lowest way. What is added can squeeze the spectators into the rest of a small cell, which can cost more than on a wide face at this coverage. Only a metal atom that is added, bare or in a complex, may bond to spectators, and not if one of its ligands is their like. Any other bond to one counts as another species, and so as another step. Whether such a layer would form, or last at a process's temperature, isn't tested here. Each reactant and product is at its lowest found, in a cell of its own with the whole layer. But Ni(tmeda)Cl2* was sought by landing the free molecule, so a lower form may lie behind a barrier. A path may pass through such a form, and the values still count from the given one.", "the_layer_alone_in_rev-vdW-DF2": {"copies_by_their_bonds": {"Cl to 1 Si": 8}}, "search": "The learned potential PET-MAD began 18 scans and 40 guesses with the bonds half made, tried tops in 112 further arrangements of the spectators, and refined the lowest. DFT tried 2 of its lowest paths, and a lower one may exist. Moves between sites, of the spectators too, are taken to be faster than the step.", "known_errors": ["Against 15 barriers of small molecules on Ru, Rh, Ir and NiAl, derived from measurements (three are those of functionals that match molecular beams, one of them RPBE), the mean absolute error was 0.41 eV (46% of the mean size) in rev-vdW-DF2, 0.50 (55%) in r²SCAN+rVV10, 0.35 (39%) in optB88-vdW and 0.16 (18%) in RPBE. On average rev-vdW-DF2 put the 7 from the gas 0.56 eV (77%) too low, the 5 splittings on the surface 0.29 eV (31%) too low and the 3 recombinations 0.28 eV (22%) too high. In rev-vdW-DF2, 29 differences between them of over 0.2 eV (0.87 on average) were 58% off, and 86% had the right sign. So rev-vdW-DF2 missed our pass mark (0.2 eV and 25%, with differences under 50% off and 85% right in sign). RPBE met it. Trends between faces are barely tested. No measured case had a halogen, a precursor or a large ligand, or was on Mo or a silicide.", "In all 26 whole reactions that were checked against tabulated enthalpies (of metal halides, carbonyls and RuO₄), all four methods put the way from the gaseous precursor to the film too far uphill, by a mean 1.6 to 1.9 eV a molecule (47% to 57% of the mean size). Their spread doesn't show this error, and how it's shared among the steps is unknown.", "That check is of clean faces. Among spectators only two values were checked, water's binding among O on Ru and CO's barrier to burning among O on Rh (with 0.44 of a layer, against the measured 0.5), and the mean absolute error was 0.18 eV (20% of the mean size) in rev-vdW-DF2, 0.33 (37%) in r²SCAN+rVV10, 0.18 (21%) in optB88-vdW and 0.27 (30%) in RPBE. These are too few for a pass.", "A lower arrangement may exist. A fragment that is no step's reactant has seldom had such a start.", "Of 161 random states and tops on covered faces, a search twice as long from another seed found one lower by over 0.1 eV for 29 (18%), by 1.12 eV at most, and only a higher one for 25. It found one for 1 of the 2 that had none.", "In 14 random cases with no spin in the narrower cells, VASP's r²SCAN+rVV10 gave the saddles' heights over their two ends within 0.008 eV of this program's on average (1.0% of their mean size), and 0.04 eV at worst."], "outcome": "The top is a saddle that was converged on DFT's forces, with a negative curvature along its mode. DFT relaxations from its two sides gave the structures before and after it. Those could stop at 0.05 eV/Å, so either may be a shelf and no true minimum.", "top_above_the_reactants_eV": {"covered": {"rev-vdW-DF2": 1.91, "r²SCAN+rVV10": 2.05, "optB88-vdW": 2.02, "RPBE": 2.34, "range": "0.43 eV, 21% of their mean size (0.14 eV without RPBE)"}, "clean": {"r²SCAN+rVV10": 1.73, "optB88-vdW": 1.75, "RPBE": 1.93}}, "top_above_the_free_molecule_eV": {"covered": {"rev-vdW-DF2": 0.71, "r²SCAN+rVV10": 1.19, "optB88-vdW": 0.62, "RPBE": 3.25, "range": "2.63 eV, 182% of their mean size (0.57 eV without RPBE)", "signs": "agree"}, "clean": {"r²SCAN+rVV10": -0.45, "optB88-vdW": -0.61, "RPBE": 1.44}}, "rise_of_the_top_from_the_clean_face_eV": {"optB88-vdW": 1.22, "RPBE": 1.81, "signs": "agree"}, "rates": {"about": "By transition-state theory, at kT/h over the highest in free energy of the top and the two sides, with no tunnelling, diffusion or count of equivalent paths. Where two fragments meet, a constant is per site, and is to be multiplied by both coverages. The adsorbate's atoms vibrate harmonically on a rigid slab, with imaginary modes and those under 50 cm⁻¹ raised to that, which understates the entropy of what is loosely bound. They leave out the layer's own vibrations and the entropy of its arrangements. The products apart have no energy here, so no rise to them is counted.", "°C": [200, 300, 400], "forward": {"rev-vdW-DF2_zero_point_change_to_the_top_eV": -0.15, "rev-vdW-DF2_prefactor_over_the_top_at_300_°C_per_s": "1.1e+12", "log10_rate_constant_per_s": {"rev-vdW-DF2": [-6.7, -3.4, -1.1], "r²SCAN+rVV10": [-8.2, -4.6, -2.1], "optB88-vdW": [-7.9, -4.4, -1.9], "RPBE": [-11.3, -7.2, -4.3], "range": [4.6, 3.8, 3.2], "range_without_RPBE": [1.5, 1.2, 1.0]}}, "from_the_gas": {"about": "Of an ideal gas that is trapped at every collision, and then either leaves or takes this step, on 15 sites a nm². It assumes a free way to where the path begins, which may be a ready hole in the layer, so the real chance may be orders of magnitude lower.", "collisions_per_site_and_s_at_10_Pa": [5200.0, 4700.0, 4300.0], "log10_chance_per_collision_if_the_way_in_is_free": {"rev-vdW-DF2": [-12.3, -11.1, -10.1], "r²SCAN+rVV10": [-17.4, -15.3, -13.7], "optB88-vdW": [-11.3, -10.2, -9.4], "RPBE": [-39.4, -33.4, -29.2], "range": [28.1, 23.2, 19.8], "range_without_RPBE": [6.1, 5.1, 4.3]}}}, "in_rev-vdW-DF2": {"apart": {"Ni(tmeda)Cl2*": "Cl to 1 Si (×2)"}, "along_the_path": {"before": {"eV_against_the_top_on_the_structures_mesh": -1.89, "parting_C18–H19_Å": 1.1, "bonded": "Cl to 1 Si (×2)"}, "top": {"eV_against_the_top_on_the_structures_mesh": 0.0, "parting_C18–H19_Å": 1.76, "bonded": "C to 1 Ni; H to 1 Ni; Cl to 1 Si (×2)"}, "after": {"eV_against_the_top_on_the_structures_mesh": -0.36, "parting_C18–H19_Å": 2.53, "bonded": "C to 1 Ni; H to 1 Ni and 1 Si; Cl to 1 Si (×2)"}}, "at_the_top": {"bonds_to_the_slab_Å": {"C18–Ni(s)": [2.18], "H19–Ni(s)": [1.5], "Cl26–Si(s)": [2.35], "Cl27–Si(s)": [2.18]}, "own_bonds_Å": {"Ni1–N6": 1.99, "C2–N6": 1.48, "N6–C7": 1.49, "N6–C11": 1.49, "C11–C14": 1.51, "Ni1–N17": 2.0, "C14–N17": 1.5, "N17–C18": 1.48, "N17–C22": 1.49, "Ni1–Cl26": 2.23, "Ni1–Cl27": 2.2}, "bader_charge_e": -0.45, "bader_charges_e": {"Ni1": 0.68, "C2": 0.29, "N6": -0.92, "C7": 0.28, "C11": 0.29, "C14": 0.29, "N17": -0.92, "C18": 0.1, "C22": 0.29, "Cl26": -0.59, "Cl27": -0.64}, "work_function_eV": {"the_layer_alone": 5.55, "with_it": 3.81}, "moment_of_the_cell_μB": 0.4, "wavenumbers_cm-1": "909i 41 49 74 80 96 121 129 155 168 185 204 213 229 241 246 261 272 290 295 312 319 333 391 394 430 440 466 489 561 592 755 771 794 897 928 966 978 994 1022 1057 1075 1107 1126 1150 1165 1187 1221 1239 1261 1268 1332 1371 1387 1399 1411 1416 1423 1430 1435 1441 1444 1445 1452 1457 1859 2906 2907 2917 2924 2927 2932 2979 3014 3018 3026 3027 3052 3053 3060 3073", "to_the_nearest_spectators_Å": ["H13–Cl(l) 2.45", "H20–Cl(l) 3.02", "Cl27–Cl(l) 3.05"], "structure_Å": "Ni1 0.00 0.00 2.86; C2 -1.36 0.43 5.26; H3 -0.39 0.17 5.71; H4 -2.17 0.22 5.98; H5 -1.36 1.50 5.01; N6 -1.58 -0.35 4.02; C7 -2.91 0.01 3.45; H8 -2.98 1.10 3.35; H9 -3.03 -0.45 2.46; H10 -3.71 -0.36 4.12; C11 -1.55 -1.81 4.29; H12 -2.14 -2.04 5.20; H13 -2.04 -2.32 3.46; C14 -0.13 -2.29 4.44; H15 -0.09 -3.40 4.51; H16 0.35 -1.88 5.34; N17 0.69 -1.84 3.27; C18 0.38 -2.65 2.06; H19 1.76 -2.41 0.99; H20 0.80 -3.66 2.20; H21 -0.71 -2.74 1.96; C22 2.12 -2.02 3.62; H23 2.76 -1.82 2.75; H24 2.28 -3.06 3.94; H25 2.40 -1.33 4.43; Cl26 -0.77 1.98 2.18; Cl27 1.96 0.59 2.06; Ni(s) 0.71 -1.99 0.01; Si(s) -1.02 1.67 -0.14; Si(s) 1.97 0.03 -0.05; Cl(l) -3.94 -3.01 2.06; Cl(l) -0.47 -6.37 1.86; Cl(l) 4.35 2.48 1.95"}}, "notes": ["Each method takes the free molecule at its own lowest spin, with 0 unpaired electrons in rev-vdW-DF2, but 2 in r²SCAN+rVV10 and 2 in RPBE. On the surface they all began from rev-vdW-DF2's spin, so one that favours another may bind it too weakly, by up to several tenths of an eV.", "Ni(tmeda)Cl2* is bound differently on the clean face (Ni to 1 Si; Cl to 1 Si (×2)), so the two faces' values are of unlike states.", "In RPBE the reactant lies above the free molecule at this structure, so barriers and rates from that state mean little there."], "doubts": ["Some of these results are doubtful; see the notes after them."], "notes_on_the_results": {"doubts": ["On PET-MAD 17 of 112 starts of Ni(tmeda)Cl2* on the clean face broke up, so it may split as it lands. Its state is only the lowest that stayed whole."]}, "run_times": ["a search for a fragment's layers with the learned potential PET-MAD (144 atoms): 4,273 s on 16 vCPUs (AMD EPYC).", "anneals by molecular dynamics, and relaxations with a learned potential, and not DFT (128 atoms): 38 s on one shared H100.", "relaxations with a learned potential, and not DFT (128 atoms): 1 s on one shared H100.", "rev-vdW-DF2 relaxation of a slab in our DFT code, 5 runs (128 atoms): 82 to 297 s each on 16 vCPUs (AMD EPYC, Intel Xeon).", "rev-vdW-DF2 single point on a slab in our DFT code, with a search for lower electronic states, 3 runs (128 atoms): 94 to 1,439 s each on 16 vCPUs (Intel Xeon).", "a search for a fragment's poses with the learned potential PET-MAD (147 atoms): 1,884 s on 16 vCPUs (AMD EPYC).", "a search for a step's saddles with the learned potential PET-MAD, 2 runs (147 to 155 atoms): 3,612 to 3,622 s each on 16 vCPUs (AMD EPYC, Intel Xeon).", "a search for a fragment's poses among spectators with the learned potential PET-MAD (155 atoms): 570 s on 16 vCPUs (AMD EPYC).", "rev-vdW-DF2 search for a saddle and its ends in our DFT code, with the learned potential PET-MAD choosing the steps (155 atoms): 8,415 s on 16 vCPUs (Intel Xeon).", "r²SCAN+rVV10 single point on a slab in our DFT code, with a search for lower electronic states (128 atoms): 222 s on 16 vCPUs (AMD EPYC).", "optB88-vdW single point on a slab in our DFT code, with a search for lower electronic states (128 atoms): 84 s on 16 vCPUs (AMD EPYC).", "RPBE single point on a slab in our DFT code, with a search for lower electronic states (128 atoms): 151 s on 16 vCPUs (Intel Xeon).", "rev-vdW-DF2 single point on a slab in our DFT code, with a search for lower electronic states (155 atoms): 334 s on 32 vCPUs (AMD EPYC).", "r²SCAN+rVV10 single point on a slab in our DFT code, with a search for lower electronic states (155 atoms): 589 s on 32 vCPUs (Intel Xeon).", "optB88-vdW single point on a slab in our DFT code, with a search for lower electronic states (155 atoms): 687 s on 32 vCPUs (Intel Xeon).", "RPBE single point on a slab in our DFT code, with a search for lower electronic states (155 atoms): 299 s on 32 vCPUs (AMD EPYC).", "rev-vdW-DF2 force constants of an adsorbate by finite differences in our DFT code, 5 runs (155 atoms): 1,739 to 3,851 s each on 16 vCPUs (AMD EPYC, Intel Xeon)."]}